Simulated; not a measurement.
{"formula": "Na3Sr3SbP2", "space_group": "P-62m", "property": "relaxed structure and formation energy", "method": {"name": "r²SCAN+rVV10", "program": "dft"}, "notes": ["A learned potential took the relaxation's first steps, and DFT finished it. No distortion of lower symmetry was looked for, except any that an order of spins or orbitals brings, so the crystal may be unstable against one.", "The values with spin–orbit coupling rest on a further run, with no atom moved. All the others leave it out.", "The hull is built from a list of measured and predicted phases of these elements, in the same method. Most of those were relaxed by a learned potential and then loosely by DFT, which in a few left the potential's cell as it was.", "Our list of phases has no other structure of this formula, so none was compared.", "The gap in r²SCAN+rVV10 is typically 20 to 30% too narrow, by our tests."], "values": {"formation_energy_eV_per_atom": -0.988, "energy_above_hull_meV_per_atom": 20, "cohesive_energy_eV_per_atom": 3.11, "band_gap_eV": 1.36, "gap_is_direct": true, "least_direct_gap_eV": 1.36, "density_g_per_cm3": 3.53, "volume_Å3_per_atom": 26.94, "magnetic_order": "none", "formation_energy_with_spin_orbit_eV_per_atom": -0.988, "band_gap_with_spin_orbit_eV": 1.31, "least_direct_gap_with_spin_orbit_eV": 1.31, "dimensions_of_bonding": 3, "is_polar": false, "nearest_neighbours_Å": {"Na–P": 2.96, "Na–Sb": 3.04, "Sr–P": 3.26}, "neighbours": {"Na": "2 P at 2.96 Å and 2 Sb at 3.04 Å [NaP₂Sb₂ tetrahedron, angles 99 to 115°]", "Sr": "4 P at 3.26 Å, 2 Na at 3.36 Å and 1 Sb at 3.37 Å [SrP₄, all to one side, with angles of 87, 90 and 161°]", "Sb": "6 Na at 3.04 Å and 3 Sr at 3.37 Å", "P": "3 Na at 2.96 Å and 6 Sr at 3.26 Å [PNa₃Sr₆ tricapped trigonal prism]"}, "shortest_distances_of_other_pairs_Å": {"Na–Na": 3.43}, "lowest_mixture_of_other_formulas": [{"formula": "NaSrP", "space_group": "P-62m", "share_of_atoms": 0.667, "formation_energy_eV_per_atom": -0.997, "structure_is_from": "the Materials Project"}, {"formula": "NaSrSb", "space_group": "P-62m", "share_of_atoms": 0.333, "formation_energy_eV_per_atom": -1.029, "structure_is_by_analogy": true}], "energy_above_that_mixture_meV_per_atom": 20}, "structure": {"cell": {"a": 7.796, "c": 4.607}, "sites": [["Na", "3f", 0.2542, 0, 0], ["Sr", "3g", 0.5678, 0, 0.5], ["Sb", "1b", 0, 0, 0.5], ["P", "2c", "1/3", "2/3", 0]], "relaxed_in": "r²SCAN+rVV10", "before_relaxation": {"source": "a calculated one from the Open Quantum Materials Database", "space_group": "P-62m", "cell": {"a": 7.851, "c": 4.617}, "sites": [["Na", "3f", 0.2554, 0, 0], ["Sr", "3g", 0.5701, 0, 0.5], ["Sb", "1b", 0, 0, 0.5], ["P", "2c", "1/3", "2/3", 0]]}}, "notes_on_the_results": {"notes": ["Through its 4 P, Sr shares edges with 6 Sr, and corners with 8 Sr (Sr–P–Sr 139°). That count leaves out Na and Sb.", "The formation energy is relative to bcc Na, fcc Sr (ferromagnetic in r²SCAN+rVV10, unlike the real metal; the moments lower that metal by about 8 meV per Sr atom), rhombohedral Sb and black P (measured enthalpies usually start from red P or else from white P, which lies higher).", "No moments survive from a start with parallel spins.", "The band gap is direct, at Γ."], "on_the_method": {"known_error": "On compounds with a large volume per atom in our tests, it missed measured formation enthalpies by 0.06 eV per atom and volumes by 1.7% on average. Its competing phases and elements may have used any of our builds. Put on one zero, their energies agreed within 0.13 meV per atom in nine of ten, but about one magnetic run in fifty ended in another state."}}, "run_times": {"relaxation_and_ground_state": ["The learned potential PET-MAD, first guess at the structure, which DFT may not use (9 atoms): 11 s on 4 vCPUs (AMD EPYC).", "r²SCAN+rVV10 single point, 3 runs (9 atoms): from 5 s (45 k-points) to 16 s (200 k-points) on 4 vCPUs (Intel Xeon), summing to 37 s.", "r²SCAN+rVV10 relaxation (9 atoms, 45 k-points, 5 steps): 17 s on 4 vCPUs (Intel Xeon).", "r²SCAN+rVV10 single point with band energies, 2 runs (9 atoms, 45 k-points): 9 s (bands at 3 k-points) and 20 s (bands at 52 k-points) on 4 vCPUs (Intel Xeon).", "r²SCAN+rVV10+SOC single point with band energies (9 atoms, 45 k-points, bands at 8 k-points): 11 s on 16 vCPUs (Intel Xeon).", "Together these used 9.2 vCPU-minutes."]}}